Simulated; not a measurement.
{"formula": "CsSrMoF6", "space_group": "Imma", "property": "a calculation that gave no result", "of": {"calculation": "magnetocrystalline anisotropy", "settings": {"functional": "r2SCAN", "self-consistent": false}}, "method": {"name": "magnetocrystalline anisotropy, for the crystal as relaxed in r²SCAN+U (U = 2.7 eV on Mo)", "program": "dft"}, "notes": ["The remaining notes are on the crystal's structure and ground state.", "The gap in r²SCAN+U may be too narrow, but a U on Mo or W can also open a gap in a crystal that is really a metal.", "r²SCAN+U can choose the wrong magnetic order, or give one to a crystal that really has none."], "caution": "The crystal's structure or ground state is in some doubt; see the notes after the results.", "structure": {"cell": {"a": 7.692, "b": 8.159, "c": 10.779}, "sites": [["Cs", "4e", 0, 0.25, 0.6018], ["Sr", "4a", 0, 0, 0], ["Mo", "4c", 0.25, 0.25, 0.25], ["F", "4e", 0, 0.25, 0.1748], ["F", "4e", 0, 0.25, 0.8888], ["F", "16j", 0.2244, 0.0725, 0.3827]], "relaxed_in": "r²SCAN+U (U = 2.7 eV on Mo)", "starting_structure": "a calculated one from the Alexandria database"}, "ground_state": {"method": "r²SCAN+U", "program": "dft", "energy_above_hull_meV_per_atom": 33, "magnetic_order": "ferromagnetic", "kind_of_order_is_decided_in_this_method": false}, "notes_on_the_results": {"notes": ["The anisotropy is not settled, since the spins' response to spin–orbit coupling could not be solved in second variation. Self-consistent runs, which don't need that response, weren't made.", "The remaining notes are on the crystal's structure and ground state.", "The magnetic order is undecided, since the lowest states are too close to rank with confidence.", "The gap depends on the order: in r²SCAN+U and on the same k-points, another state, with opposed spins and no net moment, has a gap that is 0.08 eV wider."]}, "run_times": {"this_calculation": ["r²SCAN single point with force-theorem magnetic anisotropy, stopped by an error (18 atoms, 3×3×3 k-mesh, spin-polarised): 25 s on 16 vCPUs (Intel Xeon).", "r²SCAN single point (18 atoms, 3×3×3 k-mesh, spin-polarised): 26 s on 4 vCPUs (Intel Xeon).", "pymatgen, Ewald sums of magnetic dipoles: 1 s on 4 vCPUs (AMD EPYC).", "Together these used 8.5 vCPU-minutes."]}}